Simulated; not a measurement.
{"material": "amorphous Zr₂Al₂O₇", "defect": "Mg in place of Al", "method": "These results are calculated by density functional theory, in the hybrid HSE06 unless a key names another functional. The film is modelled by 6 periodic cells, with no surface, which were chosen from 8 for a low energy and a wide gap. First the learned potential PET-MAD-S 1.6 quenched them from the melt at about 60 K/ps, with springs to keep hot anions from pairing. r²SCAN then aged each by keeping whichever of over 100 local disturbances lowered it, and r²SCAN+rVV10 relaxed it to zero stress. Plain r²SCAN then relaxed its atoms once more. Each site is a random Al atom of a cell. The film only relaxes about the defect, and isn't melted or annealed with it, so an impurity that was there during growth may be bonded otherwise. Our plane-wave PAW DFT code relaxed each charge at fixed volume and spin, first in r²SCAN (500 eV) from distorted starts and from the neighbouring charges' structures, and then in HSE06 (450 eV) from the best of those, at Γ. Spin–orbit coupling and zero-point motion are left out. Charged cells have Kumagai and Oba's correction, and vertical levels that of Gake et al., both in our own code, with the film's dielectric constants from perturbation theory in r²SCAN, at Γ in one to three of its cells.", "known_error": "In our tests, mostly on vacancies, H and main-group guests in oxides and nitrides, a site's thermodynamic level in HSE06 moved by 0.05 eV in VASP at the same structures (root mean square), by 0.2 in a cell four times as large, and by 0.2 with 60% more starts, which moved a mean of six sites by 0.1. Most hardly moved, and a few by 1 eV or more. Those starts moved HSE06's vertical levels by 0.4 eV, and formation energies in both HSE06 and r²SCAN by 0.2, apart from two sites in Si₃N₄. Where we compared them, HSE06's gaps of such cells lay from about 1.5 eV under measured ones (SiO₂ and AlN) to about 1 over (Nb₂O₅), so whether a level near an edge is in a real film's gap isn't settled.", "check_against_measurements": "In HSE06, eleven vertical levels in amorphous oxides were 0.9 eV from measured absorption, photoemission and detrapping energies (root mean square), which misses our bar of 0.6, though an absorption also has the attraction that these leave out. The error in a change was 1.2 eV, against 2.1 for predicting none. HSE06's thermodynamic levels in two silicate glasses failed against redox potentials in melts: under 80% of pairs were in order, and changes were worse than predicting none. A melt compensates each charge and these cells don't, and the errors follow the defect's charge, by about 1 eV for each unit.", "definitions": "A level is the Fermi level at which two relaxed charges are equal in energy, whatever barrier lies between them. A vertical level keeps the atoms of its first charge, and has no attraction between electron and hole. Each method's edges are its own highest filled and lowest empty levels of the same cell with nothing added. They can be tail states, and they and the film's own traps can lie on the miscoordinated atoms that a fast quench leaves. U is the level at which a charge gains an electron less that at which it loses one. It is given only at sites where every carrier is on or beside the defect, and the spin on the Mg changes in both steps with no bond between anions made or broken, so its mean needn't be the difference of the mean levels. A carrier counts as spread if under about half of it lies in a sphere of 15 atoms' volume. So small a cell can't hold a shallow, hydrogen-like state. A state with no unpaired electron is spin-restricted. Each method has its own state of each charge, which is the lowest that it found, except that one with a spread carrier has to be 0.7 eV lower to count, and one with a carrier trapped elsewhere 0.5 eV. Charges that weren't tried can be lower, as the film itself can trap further carriers. A bond is any contact within 0.45 Å of the covalent radii's sum that no third atom bridges at over 80°. Formation energies have the Fermi level at the method's own valence edge, and exchange atoms with hcp Mg and fcc Al. They leave out what the glass itself gained, where undoing the defect shows a gain. If the Mg held all the change, its formal valence would be the charge plus 3. An atom's spin or share is that in its Voronoi cell.", "charges_tried": ["0", "−1"], "site": "6 of 6", "place_angstrom": [9.62, 8.71, 8.34], "bonds_of_the_Al_that_was_there_in_r2scan": "O at 1.83, O at 1.83, O at 1.85, O at 1.91, O at 1.91, O at 2.17 Å", "the_host_cells_atoms_by_number_of_bonds_in_r2scan": {"Al": {"4": 12, "5": 7, "6": 1}, "O": {"2": 2, "3": 62, "4": 5, "5": 1}, "Zr": {"5": 2, "6": 11, "7": 6, "8": 1}}, "structure_before_relaxing_made_from_the_r2scan_host": {"lattice_angstrom": [[11.048, -0.117, -0.36], [-0.117, 11.041, 0.111], [-0.36, 0.111, 11.042]], "positions_angstrom": {"Al1": [9.02, 8.22, 4.74], "Al2": [2.65, 10.62, 2.35], "Al3": [5.67, 11.03, 6.75], "Al4": [3.94, 6.44, 6.28], "Al5": [8.91, 4.61, 0.63], "Al6": [7.13, 10.67, 3.68], "Al7": [0.46, 10.47, 6.82], "Al8": [2.37, 8.99, 0.42], "Al9": [9.7, 0.18, 9.19], "Al10": [9.42, 9.19, 0.56], "Al11": [5.94, 4.72, 7.82], "Al12": [8.61, 5.56, 3.72], "Al13": [2.95, 0.6, 6.79], "Al14": [5.96, 3.73, -0.02], "Al15": [3.17, 3.67, 6.39], "Al16": [4.29, 1.49, 4.34], "Al17": [1.43, 1.29, 10.84], "Al18": [8.94, 4.15, 6.28], "Al19": [6.25, 3.6, 3.49], "O20": [9.26, 1.82, 7.86], "O21": [4.35, 4.64, -0.03], "O22": [7.74, 8.59, 0.64], "O23": [0.22, 1.42, 3.34], "O24": [2.82, 5.28, 5.41], "O25": [0.23, 1.05, 9.61], "O26": [1.49, 5.88, 9.6], "O27": [1.78, 10.68, 0.77], "O28": [10.72, 8.59, 4.51], "O29": [8.55, 9.6, 3.78], "O30": [1.68, 7.55, 1.0], "O31": [3.62, 2.22, 7.44], "O32": [5.72, 3.59, 1.79], "O33": [7.41, 3.96, 7.15], "O34": [0.45, 3.9, 3.93], "O35": [10.13, 4.37, 7.55], "O36": [9.65, 5.37, 5.15], "O37": [1.59, 2.4, 1.07], "O38": [5.91, 9.32, 3.54], "O39": [2.02, 10.0, 6.14], "O40": [4.87, 10.57, 10.47], "O41": [3.09, 2.7, 4.82], "O42": [5.23, 8.0, 10.44], "O43": [5.68, 3.58, 9.15], "O44": [5.26, 7.21, 1.98], "O45": [4.41, 4.82, 7.06], "O46": [6.75, -0.06, 1.81], "O47": [1.39, 3.78, 6.79], "O48": [5.86, 2.08, 4.12], "O49": [8.96, 2.95, 1.48], "O50": [6.36, 1.15, 7.88], "O51": [6.65, 2.02, -0.24], "O52": [7.15, 5.06, 0.29], "O53": [8.7, 8.13, 6.46], "O54": [7.9, 3.97, 3.88], "O55": [1.0, 6.65, 3.8], "O56": [8.74, 3.92, 9.99], "O57": [5.43, 5.19, 3.74], "O58": [5.74, 6.82, 6.0], "O59": [4.36, 0.34, 5.65], "O60": [9.51, 10.76, 1.37], "O61": [3.49, 7.51, 7.73], "O62": [1.48, 9.86, 3.4], "O63": [1.16, 7.09, 6.46], "O64": [2.97, 2.02, 10.27], "O65": [9.52, 2.61, 5.52], "O66": [2.39, 8.85, 9.79], "O67": [6.97, 10.97, 5.52], "O68": [7.81, 7.06, 4.05], "O69": [10.34, 8.38, 1.8], "O70": [2.74, 4.47, 2.14], "O71": [0.64, 3.54, 9.71], "O72": [1.23, 1.02, 7.15], "O73": [7.97, 8.18, 8.98], "O74": [3.69, 7.66, 4.8], "O75": [0.21, 9.27, 8.04], "O76": [6.46, 6.23, 8.55], "O77": [0.48, 5.0, 0.7], "O78": [8.52, 1.05, 3.35], "O79": [5.72, 9.39, 7.47], "O80": [10.39, -0.08, 5.23], "O81": [10.4, 7.07, 8.55], "O82": [3.71, 9.41, 1.6], "O83": [3.69, 10.89, 8.27], "O84": [8.41, 0.96, 10.11], "O85": [9.07, 6.34, 10.84], "O86": [3.33, 1.05, 2.92], "O87": [9.8, 9.58, 10.03], "O88": [9.45, 5.4, 2.22], "O89": [9.04, 10.43, 7.76], "Zr90": [1.86, 2.72, 3.06], "Zr91": [5.63, 7.43, 3.99], "Zr92": [5.73, 9.27, 1.1], "Zr93": [1.75, 8.39, 4.85], "Zr94": [8.14, 1.14, 1.0], "Zr95": [4.26, 9.05, 9.01], "Zr96": [6.95, 7.81, 7.28], "Zr97": [9.71, 2.69, 3.41], "Zr98": [2.29, 4.18, 0.01], "Zr99": [0.23, 2.64, 8.04], "Zr100": [0.19, 6.7, 1.95], "Zr101": [4.57, 1.44, 9.24], "Zr102": [10.38, 5.26, 9.42], "Zr103": [4.54, 5.3, 1.92], "Zr104": [7.62, 2.53, 8.98], "Zr105": [0.82, 5.32, 5.46], "Zr106": [10.43, 10.3, 3.2], "Zr107": [8.82, 0.69, 6.12], "Zr108": [1.4, 7.54, 8.45], "Zr109": [7.1, 7.05, 10.41], "Mg110": [9.62, 8.71, 8.34]}}, "gap_in_hse06_ev": 5.43, "gap_in_r2scan_ev": 4.22, "levels": [{"charges": "0/−1", "above_valence_edge_in_hse06_ev": 1.15, "below_conduction_edge_in_hse06_ev": 4.29, "above_valence_edge_in_r2scan_ev": 0.46, "notes_on_hse06": ["Here the spin changes on the atoms beside the Mg, and hardly on the Mg itself."]}], "vertical_levels": [{"from_charge": "0", "to_charge": "−1", "above_valence_edge_in_hse06_ev": 3.09, "below_conduction_edge_in_hse06_ev": 2.35}], "states_in_hse06": [{"charge": "0", "unpaired_electrons": 1, "carriers": "on or beside the defect", "lowest_of_the_charges_tried_at_fermi_levels": "below 1.15 eV", "formation_energy_in_r2scan_ev": 3.49, "bonds_of_the_added_Mg": "O at 1.92, O at 1.98, O at 2.05, O at 2.06, O at 2.20, O at 2.24 Å", "atoms_with_most_spin": [{"atom": "O75", "spin": 0.53, "from_the_added_atom_angstrom": 2.2, "bonds": "Al at 1.75, Zr at 2.13, Mg at 2.24 Å"}, {"atom": "O39", "spin": 0.43, "from_the_added_atom_angstrom": 4.2, "bonds": "Al at 1.85, Al at 2.04, Zr at 2.16 Å"}], "other_minima": [{"uncorrected_energy_over_this_in_hse06_ev": 0.46, "unpaired_electrons": 1}], "unpaired_electrons_tried_in_either_method": [1], "starts": {"HSE06": 3, "r²SCAN": 9}, "largest_force_ev_per_angstrom": 0.034, "relaxed_positions_of_atoms_that_moved_over_0.15_angstrom": {"Al7": [0.25, 10.58, 6.94], "O26": [1.64, 5.77, 9.67], "O39": [1.86, 9.99, 6.25], "O66": [2.48, 8.71, 9.88], "O75": [0.69, 9.24, 7.97], "O78": [8.51, 1.09, 3.5], "O80": [10.47, 0.0, 5.06], "O81": [10.62, 6.98, 8.53], "O83": [3.57, 10.91, 8.38], "O89": [9.62, 10.54, 7.51], "Zr107": [8.89, 0.78, 5.92], "Zr108": [1.58, 7.38, 8.5]}}, {"charge": "−1", "unpaired_electrons": 0, "lowest_of_the_charges_tried_at_fermi_levels": "above 1.15 eV", "formation_energy_in_r2scan_ev": 3.94, "correction_included_in_hse06_ev": 0.1, "bonds_of_the_added_Mg": "O at 1.94, O at 1.98, O at 1.99, O at 2.04, O at 2.07, O at 2.24 Å", "unpaired_electrons_tried_in_either_method": [0], "starts": {"HSE06": 1, "r²SCAN": 7}, "largest_force_ev_per_angstrom": 0.025, "relaxed_positions_of_atoms_that_moved_over_0.15_angstrom": {"O20": [9.22, 1.96, 7.78], "O73": [7.83, 8.23, 9.01], "O75": [0.41, 9.24, 8.04], "O81": [10.5, 6.93, 8.48], "O89": [9.23, 10.57, 7.73]}}]}